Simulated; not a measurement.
{"formula": "FeCo5", "space_group": "Cmmm", "property": "electric field gradients and quadrupole couplings", "method": {"name": "r²SCAN", "program": "dft", "known_error": "In our tests on 74 crystals, none a known magnet or with a U, 83 quadrupole couplings lay typically 10% from the measured ones, but small ones can be far off, and in four salts with nearly degenerate d orbitals Fe's Mössbauer splittings were mostly 1.6 to 3 times too large."}, "notes": ["The gradients are for atoms at rest. Vzz is the tensor's principal value of largest size. A coupling is the size of eQVzz/h, for the isotope's tabulated quadrupole moment Q (Stone, IAEA, INDC(NDS)-0833, 2021). A site's number counts its element's sites in the structure's order.", "The gradients are those of the magnetic state, whose order, uneven filling of the orbitals or slight distortion can give a site a gradient or an asymmetry that the structure's symmetry forbids. Where it makes a site's atoms differ, the largest is given. An NQR line leaves out the hyperfine field of that order, which would split it.", "The remaining notes are on the crystal's structure and ground state.", "r²SCAN puts the magnetic metals Cr, Fe and Co too low in energy beside many of their compounds, so one that has been made can seem unstable, most of all where that element is among its competing phases.", "r²SCAN can give a metal moments that are too large, or that the real one lacks, and can choose the wrong order."], "caution": "Some of these results are doubtful; see the notes after them.", "structure": {"cell": {"a": 2.811, "b": 11.928, "c": 3.978}, "sites": [["Fe", "2a", 0, 0, 0], ["Co", "2c", 0.5, 0, 0.5], ["Co", "4i", 0, 0.3347, 0], ["Co", "4j", 0, 0.1678, 0.5]], "relaxed_in": "r²SCAN", "starting_structure": "a calculated one from the Alexandria database"}, "values": {"sites": {"Fe": {"Vzz_1e21_V_per_m2": 1.09, "asymmetry": 0.69}, "Co1": {"Vzz_1e21_V_per_m2": 1.07, "asymmetry": 0.92, "Vzz_axis": "along b", "isotope": "59Co", "quadrupole_coupling_size_MHz": 10.9, "highest_NQR_line_MHz": 2.13}, "Co2": {"Vzz_1e21_V_per_m2": 1.46, "asymmetry": 0.42, "Vzz_axis": "along c", "isotope": "59Co", "quadrupole_coupling_size_MHz": 14.8, "highest_NQR_line_MHz": 3.12}, "Co3": {"Vzz_1e21_V_per_m2": -0.44, "asymmetry": 0.32, "Vzz_axis": "along c", "isotope": "59Co", "quadrupole_coupling_size_MHz": 4.43, "highest_NQR_line_MHz": 0.94}}}, "ground_state": {"method": "r²SCAN", "program": "dft", "energy_above_hull_meV_per_atom": 3, "magnetic_order": "ferromagnetic"}, "notes_on_the_results": {"notes": ["By Löwdin's projections, Co1's d orbitals hold 7.76 electrons, and dxy + dx²−y² − (dxz + dyz)/2 − dz² is +0.04, with z along the axis of Vzz; Co2's d orbitals hold 7.74 electrons, and dxy + dx²−y² − (dxz + dyz)/2 − dz² is +0.06, with z along the axis of Vzz; Co3's d orbitals hold 7.70 electrons, and dxy + dx²−y² − (dxz + dyz)/2 − dz² is −0.01, with z along the axis of Vzz. These counts move charge from anions to cations, so they compare only between sites with like neighbours, and to about 0.03 electron. A positive imbalance makes Vzz more positive, but uneven p orbitals, which aren't counted, often outweigh it.", "At Fe, a coarser mesh of k-points may change the gradient by up to a quarter, or by 0.04 × 10²¹ V/m² where it is small.", "Where the asymmetry is near 1, Vzz's sign and axis say little.", "The remaining notes are on the crystal's structure and ground state.", "The crystal's relaxation moved far from the starting structure.", "The crystal's relaxation began in space group Amm2 with 6 atoms in the primitive cell, and ended within 0.03 Å of the higher symmetry of space group Cmmm."]}, "run_times": {"this_property": ["r²SCAN single point with electric field gradients, 2 runs (6 atoms, spin-polarised): 49 s (2,880 k-points) and 1.8 min (5,880 k-points) on 16 vCPUs (AMD EPYC).", "r²SCAN single point (6 atoms, 1,512 k-points, spin-polarised): 39 s on 16 vCPUs (AMD EPYC).", "Together these used 53 vCPU-minutes."]}}